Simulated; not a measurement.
{"formula": "WMo3", "space_group": "Cm", "property": "plasma frequency and Fermi velocity", "method": {"name": "r²SCAN", "program": "The DFT code and BoltzTraP2 26.3.1", "known_error": "In our tests on 28 metals, its plasma frequencies missed the measured ones by 13% in the median and were mostly too high, most of all in the magnets Fe and FeSn, at 1.7 and 2.6 times the measured."}, "notes": ["The sums over the Fermi surface are at 300 K, without spin–orbit coupling. The plasma frequency is Drude's, unscreened. All electrons are taken to have one mean free path λ, which isn't calculated. Correlations that make electrons heavier are left out."], "caution": "Some of these results are doubtful; see the notes after them.", "values": {"plasma_frequency_eV": 6.93, "rms_fermi_velocity_1e5_m_per_s": 7.6, "resistivity_times_mean_free_path_1e-16_ohm_m2": 8.73, "lowest_plasma_frequency_eV": 6.89, "highest_plasma_frequency_eV": 6.97, "resistivity_times_mean_free_path_along_best_axis_1e-16_ohm_m2": 8.59, "resistivity_times_mean_free_path_along_worst_axis_1e-16_ohm_m2": 8.86}, "structure": {"cell": {"a": 8.927, "b": 8.926, "c": 6.306, "beta": 90}, "sites": [["W", "2a", 0, 0, 0], ["W", "2a", 0.0001, 0, 0.5004], ["W", "2a", 0.2505, 0, 0.2505], ["W", "2a", 0.5005, 0, 0], ["Mo", "2a", 0.2504, 0, 0.7502], ["Mo", "2a", 0.5004, 0, 0.5004], ["Mo", "2a", 0.7501, 0, 0.2505], ["Mo", "2a", 0.7502, 0, 0.7501], ["Mo", "4b", 0.0003, 0.2501, 0.2504], ["Mo", "4b", 0.0003, 0.2502, 0.7501], ["Mo", "4b", 0.2503, 0.2502, 0.0001], ["Mo", "4b", 0.2503, 0.2502, 0.5004]], "relaxed_in": "r²SCAN", "starting_structure": "a calculated one from the Alexandria database"}, "ground_state": {"method": "r²SCAN", "program": "dft", "energy_above_hull_meV_per_atom": 4, "magnetic_order": "none"}, "notes_on_the_results": {"notes": ["The plasma frequency is 6.97 eV at 7° from a, 6.92 along b and 6.89 at 7° from the normal to the ab plane, with a root mean square of 6.93. On their own k-mesh, these sums have 0.50 states per eV and atom at the Fermi level.", "The resistivity times λ is 8.59 × 10⁻¹⁶ Ω m² at 10° from a, 8.74 along b and 8.86 at 10° from the normal to the ab plane, with a harmonic mean of 8.73.", "These figures aren't quite converged: between the two densest k-meshes that were used, the lowest, the middle and the highest plasma frequency differ by 0.39, 0.30 and 0.34 eV, and their root mean square by 5%.", "A check of the slopes at some points suggests that the interpolation makes the plasma frequency about 4% too low."]}, "run_times": {"this_property": ["r²SCAN single point with band energies, 35 runs (16 atoms, 200 k-points): from 30 s (bands at 89 k-points) to 2.5 min (bands at 771 k-points) on 16 vCPUs (AMD EPYC), summing to 59 min.", "BoltzTraP2, band interpolation and Boltzmann transport, 4 runs (16 atoms, 13 bands): from 10 s (89 irreducible k-points) to 29 s (1,688 irreducible k-points) on 4 vCPUs (AMD EPYC), summing to 66 s.", "BoltzTraP2, band interpolation and Boltzmann transport, 2 runs (16 atoms, 13 bands): 60 s (4,666 irreducible k-points) and 8.9 min (13,105 irreducible k-points) on 32 vCPUs (Intel Xeon).", "Together these used 21 vCPU-hours."]}}